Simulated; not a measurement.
{"formula": "MgMn3Rh3P4", "space_group": "P-6m2", "property": "magnetic moments under pressure", "method": {"name": "r²SCAN, from cells of slightly less and more volume with the shape and atoms relaxed, at 0 K", "program": "dft", "known_error": "In our tests of r²SCAN on three strongly magnetic metals, the net moment's fall with pressure was within 12% of the measured one in two of them, but three times too small in YFe₂, and in 29 crystals whose d ln m/d ln V was 1 or more, another meta-GGA found no magnetic order in half, and typically differed by a factor of two in the rest."}, "notes": ["The remaining notes are on the crystal's structure and ground state.", "r²SCAN can give a metal moments that are too large, or that the real one lacks, and can choose the wrong order."], "structure": {"cell": {"a": 7.06, "c": 3.519}, "sites": [["Mg", "1a", 0, 0, 0], ["Mn", "3j", 0.54, 0.46, 0], ["Rh", "3k", 0.1979, 0.8021, 0.5], ["P", "1c", "1/3", "2/3", 0], ["P", "3k", 0.8215, 0.1785, 0.5]], "relaxed_in": "r²SCAN", "starting_structure": "a calculated one from the Open Quantum Materials Database"}, "values": {"log_moment_slope_with_log_volume": 1.14, "hydrostatic_bulk_modulus_GPa": 141}, "ground_state": {"method": "r²SCAN", "program": "dft", "energy_above_hull_meV_per_atom": 1, "magnetic_order": "antiferromagnetic"}, "notes_on_the_results": {"notes": ["With 2% less and more volume (steps of 0.02 in ln V), and the shape and atoms relaxed, in the same magnetic order, the pressure changes by +2.94 and −2.71 GPa, which is a bulk modulus of 141 GPa. Each 1% of volume changes a by 0.29% and c by 0.43%.", "The integral of the spin density's size, which is 1.03 μB per atom, changes by −2.37% when squeezed and by +2.20% when stretched, so d ln m/d ln V is 1.14."]}, "run_times": {"this_property": ["r²SCAN relaxation in a fixed cell, 5 runs (22 atoms, 7×7×7 k-mesh, spin-polarised): from 25 s (2 steps) to 1.7 min (4 steps) on 16 vCPUs, summing to 6.2 min."]}}